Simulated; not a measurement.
{"formula": "Mg17MnAl11", "space_group": "Cm", "property": "orbital make-up of the electronic states", "method": {"name": "r²SCAN, with Löwdin's projections of the states", "program": "our DFT code", "known_error": "In our tests on 61 crystals, our DFT code and VASP agreed within 0.05 eV on a centre and 1 point on a share nine times in ten, but another choice of orbitals often changes a share by 10 to 60% of itself, and typically moves a centre by 0.1 eV, or by 0.3 for an early metal's d and 0.7 for a metal's p."}, "notes": ["Our DFT code projects the states on free atoms' orbitals, made orthogonal by Löwdin's method, and our own script averages over energy, so counts and shares are approximate.", "A shell's centre is the mean energy of the middle 80% of its filled states, over all its element's atoms, and its marks are the means around their 10% and 90% points. Its count includes its share of the bonds, so a formally empty shell has one too.", "Energies are from the Fermi level, and states are counted down to −12 eV, or −17 for Al 3p. A shell may have gaps between its marks, so its centre is a mean and needn't be a level. Weight in a distant band can pull a mark far out, and the centre too.", "Densities of states are of both spins, and are converged to about 5%, except beside narrow peaks and in dips. Those at the Fermi level are averaged over about 0.1 eV, so beside a steep edge they take in its tail.", "The remaining notes are on the crystal's structure and ground state.", "r²SCAN can give a metal moments that are too large, or that the real one lacks, and can choose the wrong order."], "caution": "Some of these results are doubtful; see the notes after them.", "values": {"filled_shells": {"Mn 3d": {"electrons_per_atom": 5.7, "centre_eV": -3.07, "lower_mark_eV": -4.0, "upper_mark_eV": -0.9}, "Al 3p": {"electrons_per_atom": 3.1, "centre_eV": -3.15, "lower_mark_eV": -6.4, "upper_mark_eV": -0.8}}, "states_at_the_fermi_level_per_eV_per_atom": 0.35, "mean_states_per_eV_per_atom_in_ranges_from_the_fermi_level": {"−1.5 to 0 eV": 0.36, "−0.3 to 0 eV": 0.34, "0 to 0.3 eV": 0.36, "0 to 1.5 eV": 0.43}, "shares_at_the_fermi_level_percent": {"Al 3p": 34, "Mn 3d": 8, "the rest": 57}, "states_at_the_fermi_level_per_eV_per_atom_of_its_element": {"Mn 3d": 0.86, "Al 3p": 0.32}}, "structure": {"cell": {"a": 10.453, "b": 14.765, "c": 9.032, "beta": 125.38}, "sites": [["Mg", "2a", 0, 0, 0], ["Mg", "2a", 0.0043, 0, 0.3568], ["Mg", "2a", 0.3222, 0, 0.0688], ["Mg", "2a", 0.3563, 0, 0.7013], ["Mg", "2a", 0.6133, 0, 0.6411], ["Mg", "4b", 0.0208, 0.3015, 0.6704], ["Mg", "4b", 0.0502, 0.3598, 0.3573], ["Mg", "4b", 0.2053, 0.1999, 0.0406], ["Mg", "4b", 0.3344, 0.3303, 0.3589], ["Mg", "4b", 0.3466, 0.3427, 0.7486], ["Mg", "4b", 0.445, 0.158, 0.9537], ["Mn", "2a", 0.8271, 0, 0.5399], ["Al", "2a", 0.6443, 0, 0.184], ["Al", "4b", 0.0008, 0.1829, 0.1687], ["Al", "4b", 0.0954, 0.092, 0.7193], ["Al", "4b", 0.1903, 0.1826, 0.5418], ["Al", "4b", 0.2281, 0.4078, 0.9879], ["Al", "4b", 0.2791, 0.0903, 0.3518]], "relaxed_in": "r²SCAN", "starting_structure": "a calculated one from the Alexandria database"}, "ground_state": {"method": "r²SCAN", "program": "our DFT code", "energy_above_hull_meV_per_atom": 25, "magnetic_order": "antiferromagnetic"}, "notes_on_the_results": {"notes": ["Within 1.5 eV of the Fermi level the density of states, per eV and atom and averaged over about 0.1 eV, is highest (0.47) at +0.90 eV. Within 1.5 eV of the Fermi level it is lowest (0.32) at −0.40 eV.", "The rest of the states lies in shells that aren't named, such as most elements' outer s, or in no orbital, as between the atoms. At the Fermi level it is so large that the named shells are a poor description. Most metals' empty p shells aren't projected on, so their neighbours' counts and shares take in part of that weight."]}, "run_times": {"this_property": ["Our DFT code, r²SCAN single point with density of states (58 atoms, 48 k-points, 320-point k-mesh for the density of states, spin-polarised): 64 min on 16 vCPUs (Intel Xeon)."]}}